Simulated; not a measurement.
{"formula": "Ba3Fe2TcO9", "space_group": "P-3m1", "property": "Bader charges", "method": {"name": "r²SCAN+U (U = 2.5 eV on Fe), with Bader's analysis of the density", "program": "our DFT code", "known_error": "In our tests on over 100 crystals, our DFT code's and VASP's mean charges of an element differed by 0.01 e in the median, and by about 0.3 e at most, in perchlorates, where our DFT code's match a calculation with all the electrons."}, "notes": ["Sites are numbered by element in the order of the structure's list, and are given only where an element's atoms differ by 0.05 e or more.", "A Bader charge is not an oxidation state: in a salt it's usually smaller, and in an alloy it also counts how the atoms share the space.", "Our own script averages the atoms' charges, and gives any maximum of the density on a bond between two like atoms of a non-metal or metalloid to those atoms.", "Electrons between the atoms, as in an electride, count as an atom's unless the density has a maximum there.", "The remaining notes are on the crystal's structure and ground state.", "r²SCAN+U can choose the wrong magnetic order, or give one to a crystal that really has none."], "caution": "The crystal's structure or ground state is in some doubt; see the notes after the results.", "structure": {"cell": {"a": 5.687, "c": 7.001}, "sites": [["Ba", "1a", 0, 0, 0], ["Ba", "2d", "1/3", "2/3", 0.3294], ["Fe", "2d", "1/3", "2/3", 0.8512], ["Tc", "1b", 0, 0, 0.5], ["O", "3e", 0.5, 0, 0], ["O", "6i", 0.1599, 0.8401, 0.6581]], "relaxed_in": "r²SCAN+U (U = 2.5 eV on Fe)", "starting_structure": "a calculated one from the Alexandria database"}, "values": {"mean_charges_e": {"Ba": 1.59, "Fe": 1.88, "Tc": 2.48, "O": -1.22}, "charges_of_unlike_sites_e": {"O1": -1.3, "O2": -1.18}, "mean_basin_volumes_Å3": {"Ba": 20.7, "Fe": 7.8, "Tc": 8.8, "O": 12.2}}, "ground_state": {"method": "r²SCAN+U", "program": "our DFT code", "energy_above_hull_meV_per_atom": 0, "magnetic_order": "antiferromagnetic"}, "notes_on_the_results": {"notes": ["The remaining notes are on the crystal's structure and ground state.", "The Tc ions lie on a symmetry axis and, by a rough count from the net moment, may have their d level partly filled. Uniform strains that split it led to no clearly lower state, but no run started from a Jahn–Teller distortion that alternates from ion to ion. So r²SCAN+U could have missed a gap that needs such a distortion, or an order of the orbitals or charges.", "The ground state's Fermi level lies about 0.2 eV above a gap of about 1.0 eV, with 2 electrons between them for every 30 atoms.", "The crystal comes out as a metal with its U, which suits insulators: a U favours moments, and an order of charges or orbitals that would open a gap can be missed."]}, "run_times": {"this_property": ["Our DFT code, r²SCAN+U single point with Bader charges (30 atoms, 243 k-points, spin-polarised): 49 s on 16 vCPUs (Intel Xeon)."]}}